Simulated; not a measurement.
{"formula": "Sc5TaRu6", "space_group": "Cmmm", "property": "electric field gradients and quadrupole couplings", "method": {"name": "r²SCAN", "program": "dft", "known_error": "In our tests on 74 crystals, 83 quadrupole couplings of various elements lay typically 10% from the measured ones, and within 25% four times in five, though small ones can be far off."}, "notes": ["Spin–orbit coupling is left out, which can move the gradients at and beside Ta. In our tests it moved some heavy elements' by next to nothing, and Bi's in Bi₂Se₃ by over half."], "caution": "Some of these results are doubtful; see the notes after them.", "structure": {"cell": {"a": 4.503, "b": 13.498, "c": 6.371}, "sites": [["Sc", "2a", 0, 0, 0], ["Sc", "4i", 0, 0.3335, 0], ["Sc", "4j", 0, 0.3323, 0.5], ["Ta", "2d", 0, 0, 0.5], ["Ru", "4l", 0, 0.5, 0.2598], ["Ru", "8n", 0, 0.1623, 0.2548]], "relaxed_in": "r²SCAN", "starting_structure": "a calculated one from the Alexandria database"}, "values": {"sites": null}, "ground_state": {"method": "r²SCAN", "program": "dft", "energy_above_hull_meV_per_atom": 0, "magnetic_order": "none"}, "notes_on_the_results": {"notes": ["The gradients are for atoms at rest. Vzz is the tensor's principal value of largest size, in 10²¹ V/m², and η its asymmetry. C_Q is the size of eQVzz/h, for ⁴⁵Sc, which has spin 7/2 and Q = −220 mb (Stone, IAEA, INDC(NDS)-0833, 2021). A site's number counts its element's sites in the structure's order. None is given as a value, since a gradient at Sc didn't settle.", "At Sc1, Vzz = −0.95 along c and η = 0.85, so ⁴⁵Sc has C_Q = 5.08 MHz and its highest NQR line at 1.01 MHz. A coarser mesh of k-points changes it by 13%.", "The gradient at Sc2 didn't settle, since its Vzz of about −0.28 changes by 0.10 on a coarser mesh of k-points.", "At Sc3, Vzz = +0.44 along c and η = 0.12, so ⁴⁵Sc has C_Q = 2.36 MHz and its highest NQR line at 0.505 MHz. A coarser mesh of k-points changes it by 12%.", "Vzz at other sites: Ta −1.08, Ru1 −0.82, Ru2 +0.23. Vzz at Ta and Ru2 is unsure, since it changes much with the k-points.", "At another element's site that isn't called unsure, a coarser mesh of k-points may change the gradient by up to a quarter, or by 0.04 × 10²¹ V/m² where it is small."]}, "run_times": {"this_property": ["r²SCAN single point with electric field gradients, 2 runs (12 atoms): 9 s (480 k-points) and 15 s (960 k-points) on 16 vCPUs (AMD EPYC)."]}}